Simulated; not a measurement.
{"step": "CH3CH(CH3)NC(CH3)(O)NC(CH3)CH3* → CH3CH(CH3)NC(CH3)O* + CH3C(CH3)N*", "face": "Co(0001)", "about": "Part of a network of reactions for the thermal atomic layer deposition of Co on itself. The slab was cut from the crystal at rev-vdW-DF2's lattice (a = 2.478, c = 4.003 Å), and is 6.0 Å thick, with its lowest 50% of atoms held. It's a magnet in rev-vdW-DF2, with up to 1.7 μB on an atom, and the learned potentials that proposed its structures take no spin. In rev-vdW-DF2's tests of this slab with Cl, CO and an adatom, a finer k-mesh than the energies' moved an energy of adsorption by up to 0.02 eV (1.2%), a wider cell (where the site was the same) by 0.01 eV (0.7%), and more held layers by 0.02 eV (0.9%), where the percentages are of those energies' mean size. r²SCAN+rVV10 makes the clean slab a stronger magnet than rev-vdW-DF2 does (1.80 μB an atom against 1.67), and can stand apart on it: counted from CH₄ and H₂, it puts a C atom 0.67 eV higher, against at most 0.13 on the pure metals without spin.", "method": "Plane-wave PAW DFT in our DFT code. rev-vdW-DF2 made the structures and vibrations, from starts that learned potentials proposed, and r²SCAN+rVV10, optB88-vdW and RPBE are single points on those structures. optB88-vdW is close kin to rev-vdW-DF2, so their agreement shows little, and RPBE has no dispersion, so it binds large fragments too weakly. A star marks what is adsorbed. Each fragment is alone in its cell on a clean face, where a film that grows is crowded and rough. Energies are electronic, with no zero-point energy unless they say so. The slab is Co100, with its lowest 50 atoms held, in a cell of 1.33 nm² by 22.5 Å, with a dipole correction. Its k-mesh is 2×2 shifted for structures and 2×2 shifted for energies, which are extrapolated from a Gaussian smearing of 0.2 eV. Each energy had a search for lower electronic states. rev-vdW-DF2's also tested for a magnet, and the other methods have spin only where it found one. Wavenumbers are with the slab held still, so by the reduced mass the stretch of a bond to one of its atoms is too low, by up to about half where that atom is much the lighter. Reactants and products are each at their lowest found, and apart, from runs that aren't among those timed here. Atoms count as bonded within 1.22 times the sum of their covalent radii plus 0.1 Å, and hollows of different stacking aren't told apart.", "search": "The learned potential PET-MAD began 18 scans and 40 guesses with the bonds half made, and refined the lowest, which it also tried at 24 other places. Another learned potential climbed from 32 copies of the lowest tops. DFT tried 3 of the lowest paths, and a lower one may exist. Moves between sites and conformers are taken to be faster than the step. One calculator jumped between all these structures, which is the likely cause of any warning on its trajectory's energy.", "known_errors": ["Against 15 barriers of small molecules on Ru, Rh, Ir and NiAl, derived from measurements (three are those of functionals that match molecular beams, one of them RPBE), the mean absolute error was 0.41 eV (46% of the mean size) in rev-vdW-DF2, 0.50 (55%) in r²SCAN+rVV10, 0.35 (39%) in optB88-vdW and 0.16 (18%) in RPBE. On average rev-vdW-DF2 put the 7 from the gas 0.56 eV (77%) too low, the 5 splittings on the surface 0.29 eV (31%) too low and the 3 recombinations 0.28 eV (22%) too high. In rev-vdW-DF2, 29 differences between them of over 0.2 eV (0.87 on average) were 58% off, and 86% had the right sign. So rev-vdW-DF2 missed our pass mark (0.2 eV and 25%, with differences under 50% off and 85% right in sign). RPBE met it. Trends between faces are barely tested. No measured case had a halogen, a precursor or a large ligand, or was on Mo or a silicide.", "A random 162 steps were searched again on PET-MAD alone, about three times as hard and from another seed. In rev-vdW-DF2 its top was over 0.1 eV lower (about 14% of a typical barrier) in 24, and that much higher in 11. Only 10 of the lower ones were converged saddles that lead to the products, and those were at most 0.5 eV lower.", "As a test of the program alone, VASP made r²SCAN+rVV10 single points on the same structures for 1099 steps of smaller fragments without spin. Its barriers differed from our DFT code's by a mean 0.004 eV (0.6% of their mean size), and by at most 0.03."], "outcome": "The top is a saddle that was converged on DFT's forces, with a negative curvature along its mode. DFT relaxations from its two sides gave the structures before and after it. Those could stop at 0.05 eV/Å, so either may be a shelf and no true minimum.", "top_above_the_reactants_eV": {"rev-vdW-DF2": 0.13, "r²SCAN+rVV10": 0.06, "optB88-vdW": 0.23, "RPBE": 0.71, "range": "0.65 eV, 230% of their mean size (0.17 eV without RPBE)"}, "reaction_energy_eV": {"rev-vdW-DF2": -1.86, "r²SCAN+rVV10": -1.62, "optB88-vdW": -1.82, "RPBE": -1.92, "range": "0.30 eV, 17% of their mean size (0.24 eV without RPBE)", "signs": "agree"}, "rates": {"about": "By transition-state theory, at kT/h over the highest in free energy of the top and the two sides, with no tunnelling, diffusion or count of equivalent paths. Where two fragments meet, a constant is per site, and is to be multiplied by both coverages. The adsorbate's atoms vibrate harmonically on a rigid slab, with imaginary modes and those under 50 cm⁻¹ raised to that, which understates the entropy of what is loosely bound.", "°C": [200, 300, 400], "forward": {"rev-vdW-DF2_zero_point_change_to_the_top_eV": -0.07, "rev-vdW-DF2_prefactor_over_the_top_at_300_°C_per_s": "4.2e+11", "log10_rate_constant_per_s": {"rev-vdW-DF2": [11.0, 11.1, 11.2], "r²SCAN+rVV10": [11.7, 11.7, 11.7], "optB88-vdW": [10.0, 10.3, 10.5], "RPBE": [4.8, 6.0, 6.9], "range": [6.9, 5.7, 4.8], "range_without_RPBE": [1.7, 1.4, 1.2]}}, "backward": {"rev-vdW-DF2_zero_point_change_to_the_top_eV": -0.03, "rev-vdW-DF2_prefactor_over_the_top_at_300_°C_per_s": "4.1e+10", "log10_rate_constant_per_s": {"rev-vdW-DF2": [-10.2, -6.6, -4.1], "r²SCAN+rVV10": [-7.0, -3.9, -1.8], "optB88-vdW": [-10.9, -7.1, -4.5], "RPBE": [-17.0, -12.2, -8.9], "range": [10.0, 8.3, 7.1], "range_without_RPBE": [3.9, 3.2, 2.7]}}}, "in_rev-vdW-DF2": {"apart": {"CH3CH(CH3)NC(CH3)(O)NC(CH3)CH3*": "O to 2 Co; N to 2 Co", "CH3C(CH3)N*": "C to 1 Co; N to 3 Co", "CH3CH(CH3)NC(CH3)O*": "O to 2 Co; N to 1 Co"}, "along_the_path": {"before": {"eV_against_the_top_on_the_structures_mesh": -0.11, "parting_N10–C11_Å": 1.55, "bonded": "C to 1 Co (×2); N to 2 Co (×2); O to 3 Co"}, "top": {"eV_against_the_top_on_the_structures_mesh": 0.0, "parting_N10–C11_Å": 1.84, "bonded": "C to 1 Co (×2); N to 3 Co; O to 3 Co; N to 1 Co"}, "after": {"eV_against_the_top_on_the_structures_mesh": -1.75, "parting_N10–C11_Å": 3.58, "bonded": "C to 1 Co; N to 3 Co; O to 2 Co; N to 1 Co"}}, "at_the_top": {"bonds_to_the_slab_Å": {"C5–Co(s)": [2.06], "N10–Co(s)": [1.96, 2.04, 2.22], "C11–Co(s)": [2.34], "O16–Co(s)": [2.0, 2.07, 2.09], "N17–Co(s)": [2.08]}, "own_bonds_Å": {"C1–C5": 1.52, "C5–C6": 1.52, "C5–N10": 1.39, "N10–C11": 1.84, "C11–C12": 1.52, "C11–O16": 1.4, "C11–N17": 1.43, "N17–C18": 1.5, "C18–C20": 1.52, "C18–C24": 1.53}, "bader_charge_e": -1.39, "bader_charges_e": {"C1": 0.01, "C5": 0.31, "C6": -0.0, "N10": -1.01, "C11": 0.92, "C12": 0.04, "O16": -1.09, "N17": -1.01, "C18": 0.33, "C20": 0.0, "C24": 0.01}, "work_function_eV": {"clean": 5.22, "with_it": 4.05}, "d_band_centre_of_the_bonded_atoms_when_clean_eV": -1.39, "moment_of_the_cell_μB": {"clean": 165.6, "with_it": 165.22}, "largest_move_of_a_slab_atom_Å": 0.2, "wavenumbers_cm-1": "274i 75 94 112 123 128 157 174 197 207 223 232 251 259 274 283 291 309 327 351 377 397 431 438 495 506 518 573 616 739 781 816 867 889 898 916 942 955 982 1009 1029 1060 1086 1105 1142 1155 1171 1259 1281 1312 1324 1331 1343 1349 1356 1381 1394 1408 1420 1421 1429 1433 1434 1438 1446 2757 2809 2886 2894 2911 2935 2957 2970 2973 2982 2999 2999 3016 3034 3067 3071", "structure_Å": "C1 0.00 0.00 2.98; H2 0.27 0.07 4.05; H3 -0.79 -0.77 2.91; H4 -0.42 0.95 2.65; C5 1.19 -0.44 2.15; C6 1.78 -1.73 2.69; H7 2.21 -1.53 3.69; H8 2.61 -2.12 2.07; H9 1.01 -2.51 2.81; N10 2.05 0.44 1.52; C11 2.11 2.18 2.12; C12 2.59 1.93 3.54; H13 1.85 1.42 4.17; H14 3.50 1.32 3.48; H15 2.86 2.89 4.01; O16 3.21 2.65 1.38; N17 0.90 2.88 1.83; C18 0.23 3.47 3.03; H19 0.38 2.77 3.87; C20 -1.27 3.62 2.87; H21 -1.52 4.38 2.10; H22 -1.77 2.67 2.60; H23 -1.72 3.99 3.80; C24 0.85 4.83 3.42; H25 1.95 4.78 3.47; H26 0.46 5.17 4.39; H27 0.59 5.58 2.65; Co(s) 0.85 -0.25 0.13; Co(s) 3.37 -0.25 0.12; Co(s) 2.08 1.87 -0.19; Co(s) 4.63 1.91 0.07; Co(s) 3.35 4.12 0.04; Co(s) 0.87 4.05 0.11"}}, "notes": ["Whatever has over nine atoms other than H is in a wider cell than the rest. Each energy is taken against its own cell's clean slab."], "run_times": ["a search for a fragment's poses with the learned potential PET-MAD (127 atoms): 1,436 s on 16 vCPUs (AMD EPYC).", "a search for a step's saddles with the learned potential PET-MAD (127 atoms): 2,291 s on 16 vCPUs (AMD EPYC).", "rev-vdW-DF2 search for a saddle and its ends in our DFT code, with the learned potential PET-MAD choosing the steps, 2 runs (127 atoms): 7,420 to 8,281 s each on 16 vCPUs (Intel Xeon).", "rev-vdW-DF2 relaxation of a slab in our DFT code (100 atoms): 225 s on 16 vCPUs (AMD EPYC).", "rev-vdW-DF2 single point on a slab in our DFT code, with a search for lower electronic states, 3 runs (100 to 127 atoms): 259 to 925 s each on 16 vCPUs (AMD EPYC, Intel Xeon).", "r²SCAN+rVV10 single point on a slab in our DFT code, with a search for lower electronic states, 2 runs (100 to 127 atoms): 455 to 692 s each on 16 vCPUs (AMD EPYC).", "optB88-vdW single point on a slab in our DFT code, with a search for lower electronic states, 2 runs (100 to 127 atoms): 285 to 407 s each on 16 vCPUs (AMD EPYC).", "RPBE single point on a slab in our DFT code, with a search for lower electronic states, 2 runs (100 to 127 atoms): 249 to 281 s each on 16 vCPUs (AMD EPYC).", "searches for saddles and their ends with a learned potential, and not DFT (127 atoms): 20 s on one shared H100.", "rev-vdW-DF2 force constants of an adsorbate by finite differences in our DFT code, 5 runs (127 atoms): 1,280 to 4,482 s each on 16 vCPUs (AMD EPYC, Intel Xeon)."]}